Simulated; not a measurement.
{"formula": "K3Ce2YS6", "space_group": "C2/m", "property": "refractive index and optical absorption", "method": {"name": "r²SCAN+rVV10 by independent particles, moved to HSE06's gap, without excitons, local fields, phonons or spin–orbit coupling", "program": "dft", "known_error": "We have no test on magnets, and in our tests on 54 other crystals with direct gaps over 1.2 eV, it missed the refractive index measured below the gap by 3% on average."}, "notes": ["Spin–orbit coupling, which is left out, splits a partly filled f shell, and may change the gap and this spectrum markedly.", "The onsets share the error of HSE06's gap. We have no test on such magnets, and in our tests on 44 magnetic insulators of 3d metals HSE06 missed the measured gap by 0.7 eV on average.", "Coordinates of k are in the reciprocal axes of the conventional cell.", "The remaining notes are on the crystal's structure and ground state.", "r²SCAN leaves the 4f electron of trivalent Ce at the Fermi level, which can make an insulator a metal. A partly filled 4f shell has several states in r²SCAN, and a calculation can end in one that is up to 0.1 eV per atom above the lowest.", "Beside the open 4f shell of trivalent Ce, Eu or Yb, the gap in r²SCAN+rVV10 usually opens at the 4f levels, and was 4 to 8 times too narrow in our tests on five oxides.", "r²SCAN+rVV10 can choose the wrong magnetic order, or give one to a crystal that really has none."], "caution": "Some of these results are doubtful; see the notes after them.", "structure": {"cell": {"a": 7.197, "b": 12.466, "c": 7.647, "beta": 108.3}, "sites": [["K", "2a", 0, 0, 0], ["K", "4g", 0, 0.3322, 0], ["Ce", "4h", 0, 0.1666, 0.5], ["Y", "2d", 0, 0.5, 0.5], ["S", "4i", 0.2456, 0, 0.7081], ["S", "8j", 0.2313, 0.3381, 0.708]], "relaxed_in": "r²SCAN+rVV10", "starting_structure": "a calculated one from the Alexandria database"}, "values": {"refractive_index_at_long_wavelengths": 2.0, "electronic_permittivity": 4.02, "refractive_index_at_589_nm": 2.06, "refractive_index_at_589_nm_by_polarisation": {"perpendicular to the ab plane": 1.98, "along a": 2.1, "along b": 2.1}, "birefringence_at_long_wavelengths": 0.097, "birefringence_at_589_nm": 0.115, "abbe_number": 23, "onset_of_direct_absorption_at_1_per_μm_eV": 3.0, "onset_above_band_gap_eV": 0.07, "onset_of_direct_absorption_at_10_per_μm_eV": 5.46, "direct_absorption_at_589_nm_per_μm": 0, "efficiency_of_an_ideal_solar_cell_0.5_μm_thick_by_direct_absorption_percent": 4.0}, "ground_state": {"method": "r²SCAN+rVV10", "program": "dft", "energy_above_hull_meV_per_atom": 4, "magnetic_order": "ferromagnetic", "kind_of_order_is_decided_in_this_method": false}, "notes_on_the_results": {"notes": ["Every transition is moved up by 2.16 eV, which makes the least direct gap 2.96 eV, as in HSE06. The band gap in HSE06 is 2.94 eV, and without phonons nothing is absorbed between the two.", "The transition across r²SCAN+rVV10's least direct gap, at the zone-boundary point k = (0, 1, 0), is weak: its Kane energy 2|p|²/m is 0.03 eV, as a mean over polarisations. The first transition at that point whose mean Kane energy is 1 eV or more lies 2.41 eV higher.", "The polarisations' onsets lie close together: their spread, from where one reaches 1 per μm to where all do, is 0.07 eV.", "Up to 10 eV, the mean ε₂, smoothed by 0.1 eV, has peaks of 0.35 at 3.2 eV, 5.7 at 6.4 eV and 7.3 at 9.1 eV.", "Sunlight (AM1.5G) offers 2.2 mA/cm² above the band gap of 2.94 eV, of which a film 500 nm thick on a mirror, with no reflection at its front, absorbs 1.6. With only the radiative loss of a perfect absorber with that gap, a film's efficiency would be 4.0%. That is as uncertain as the absorption near the edge.", "The shift exceeds the gap that it corrects, so the strength of the absorption near the edge is uncertain. Where that absorption is strong, the index is uncertain too, even at long wavelengths. In a magnet one shift for all transitions is crude, and those within an ion's own shell, which colour many such crystals, are missing. r²SCAN+rVV10 misplaces the f levels of Ce, so the transitions from or to them are unreliable.", "The remaining notes are on the crystal's structure and ground state.", "The magnetic order is undecided, since the lowest states are too close to rank with confidence.", "The gap depends on the order: in r²SCAN+rVV10 and on the same k-points, another state, with opposed spins and no net moment, has a gap that is 0.10 eV wider."]}, "run_times": {"this_property": ["HSE06 single point with band energies (12 atoms, 3×3×3 k-mesh, bands at 6 k-points, spin-polarised): 3.8 min on 16 vCPUs (Intel Xeon).", "r²SCAN+rVV10 single point with independent-particle optics, 2 runs (12 atoms, 120 k-points, spin-polarised): 29 s (1 k-point for the optics, 48 empty bands) and 7.7 min (88 empty bands, k·p interpolation between the k-points) on 16 vCPUs.", "Together these used 3.2 vCPU-hours."]}}